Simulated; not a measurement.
{"material": "amorphous Si₄₆Zr₂₄Al₁₉B₁₁ oxynitride with 24% N", "family": "silicate glasses and oxynitrides", "design": {"base": "Si", "second": "Al", "second_percent": 19, "third": "B", "third_percent": 11, "fourth": "Zr", "fourth_percent": 24, "nitrogen": 24}, "nominal_atomic_percent": {"Al": 7.16, "B": 4.15, "N": 14.95, "O": 47.34, "Si": 17.35, "Zr": 9.05}, "method": "One cell of this glass, which learned potentials quenched from the melt and DFT then relaxed. One cell's values scatter about the glass's. Springs kept the hot anions from pairing. So fast a quench leaves more disorder than a real glass has, and the composition may really crystallise or unmix. VASP then calculated the cells in r²SCAN+rVV10 at one k-point, without spin. A cell counts as relaxed if no force is over 0.15 eV/Å. A learned potential proposes how the ions follow a strain or a field, and directions in which it slides are pinned. That can leave one cell's modulus a fifth too high. The moduli are Voigt's averages, an upper bound. Neighbours are counted within 1.32 times the cation's usual distance to its three nearest anions, and their means are over the cations. The mean bond length averages each kind of bond's median. The formation energy is from the elements' crystals and molecules, whose runs had their own cutoff and k-meshes, with no correction. The electrons' responses are plain r²SCAN's. The spectrum is of independent electrons on a finer mesh, with the empty bands raised by HSE06's shift. Tauc's line is fitted where α is 30,000 to 200,000 per cm, and no gap is given where it ends well below the cells' lowest transitions. The index is at 633 nm, from ε∞ in a finite field, with that spectrum's dispersion.", "check_against_measurements": {"summary": "Against measurements on dense films and bulk glasses of oxides and oxynitrides, this method's mean error, and its root-mean-square error in a change, were: density 1% low and 5% (45 cases); Young's modulus 18% low and 21% (29 cases); index 1% high and 3% (34 cases); dielectric constant κ 3% low and 37% (76 cases); Tauc gap 13% low and 23% (31 cases, and 1 with no value). Over amorphous materials of all sorts, they were 1% high and 2% for 50 bond lengths, and 1% high and 13% for 53 coordination numbers. No formation energy or thermal conductivity was compared.", "properties": {"density": {"bar": "met", "least_change_taken_as_resolved": "12%"}, "Young's modulus": {"bar": "missed, with an error in a change of 21% (23% among films), against a bar of 11% and 64% for predicting no change", "least_change_taken_as_resolved": "26%"}, "refractive index": {"bar": "missed, with an error in a change of 4.1% among films, against a bar of 3.5% and 19% for predicting no change", "least_change_taken_as_resolved": "7%"}, "dielectric constant κ": {"bar": "missed, with an error in a change of 37% (45% among films), against a bar of 15% and 90% for predicting no change", "least_change_taken_as_resolved": "45%"}, "Tauc gap": {"bar": "missed, with an error in a change of 23%, against a bar of 9% and 39% for predicting no change", "least_change_taken_as_resolved": "26%"}, "mean bond length": {"bar": "missed, with an error in a change of 2.7% among films, against a bar of 2% and 22% for predicting no change", "least_change_taken_as_resolved": "4%"}, "mean coordination number": {"bar": "missed, with an error in a change of 13% (15% among films), against a bar of 10% and 69% for predicting no change", "least_change_taken_as_resolved": "17%"}}}, "caution": "Some of these results are doubtful; see the notes after them.", "atoms_in_the_cell": {"Al": 7, "B": 4, "N": 15, "O": 48, "Si": 18, "Zr": 9}, "density_g_per_cm3": 3.379, "mean_coordination": 4.474, "mean_bond_length_angstrom": 1.826, "formation_energy_ev_per_atom": -2.592, "failures": ["It gave no elastic constants. They came out unstable, which this method's noise can cause."], "structure_from_the_learned_potential": {"cubic_cell_side_angstrom": 10.784, "positions_angstrom": {"Al": [[0.845, 9.547, 3.305], [4.327, 6.761, 1.7], [3.001, 9.137, 5.191], [2.66, 1.172, 10.585], [4.064, 0.217, 7.639], [9.921, 5.456, 5.729], [8.081, 7.193, 7.485]], "B": [[1.845, 4.521, 6.227], [6.118, 2.013, 6.97], [0.621, 7.293, 4.492], [1.118, 2.459, 6.887]], "N": [[2.283, 3.315, 6.981], [8.94, 1.813, 4.854], [0.69, 5.25, 6.612], [0.983, 6.162, 3.584], [3.314, 10.445, 3.779], [9.79, 7.218, 8.183], [9.648, 4.516, 4.201], [4.697, 1.785, 6.824], [7.164, 1.04, 7.082], [5.799, 6.45, 0.578], [1.112, 1.749, 5.655], [5.174, 3.149, 1.316], [7.966, 10.102, 4.757], [8.781, 7.927, 0.192], [1.392, 8.444, 4.686]], "O": [[9.777, 0.178, 6.447], [10.052, 7.16, 5.038], [4.959, 7.114, 8.925], [7.632, 9.371, 2.412], [10.756, 0.237, 3.797], [3.975, 6.254, 3.42], [3.063, 5.44, 8.332], [7.104, 1.302, 2.116], [5.394, 4.353, 9.589], [8.407, 5.265, 6.664], [3.047, 10.45, 6.372], [3.72, 2.589, 9.678], [7.3, 7.472, 5.918], [1.009, 6.003, 9.829], [2.636, 2.121, 1.278], [7.944, 8.861, 8.548], [2.675, 4.205, 2.617], [6.185, 1.73, 9.838], [4.097, 2.392, 3.649], [9.232, 0.922, 9.29], [10.025, 8.916, 2.712], [6.362, 3.464, 7.192], [7.214, 3.521, 3.416], [0.132, 2.467, 7.859], [3.753, 10.725, 0.756], [3.203, 0.102, 9.162], [8.556, 3.413, 8.553], [0.568, 7.452, 1.043], [2.527, 8.135, 10.07], [7.849, 3.588, 0.88], [2.819, 7.698, 7.244], [4.539, 8.315, 5.303], [1.802, 9.553, 1.874], [10.467, 9.459, 9.592], [6.214, 9.581, 10.596], [4.354, 8.567, 1.709], [2.694, 4.845, 5.177], [7.137, 5.805, 8.654], [9.254, 6.64, 2.502], [5.325, 9.969, 8.289], [4.9, 5.769, 6.676], [0.97, 0.878, 10.264], [10.168, 3.001, 10.462], [10.412, 4.648, 1.547], [6.614, 7.266, 3.291], [2.89, 6.192, 0.972], [9.595, 0.108, 0.933], [9.489, 2.476, 2.434]], "Si": [[9.479, 3.423, 1.059], [10.38, 0.119, 10.329], [10.495, 0.991, 5.213], [10.319, 5.442, 2.955], [8.774, 3.15, 3.837], [9.876, 7.798, 1.479], [9.321, 8.326, 9.383], [3.939, 6.642, 7.69], [9.782, 2.459, 8.988], [5.816, 5.952, 9.791], [7.608, 4.404, 7.768], [1.778, 6.93, 0.114], [3.35, 9.895, 2.157], [2.539, 5.415, 3.647], [5.176, 2.875, 10.41], [6.771, 2.867, 1.955], [8.237, 0.521, 5.879], [3.625, 2.941, 2.198]], "Zr": [[7.022, 0.013, 9.009], [4.163, 9.314, 10.05], [8.71, 0.265, 2.754], [6.877, 8.196, 1.081], [3.198, 1.325, 5.043], [8.27, 8.246, 4.155], [5.527, 6.812, 4.922], [4.052, 3.672, 7.815], [1.033, 6.696, 8.015]]}}, "structure_relaxed_by_dft": {"cubic_cell_side_angstrom": 10.763, "positions_angstrom": {"Al": [[0.863, 9.553, 3.298], [4.321, 6.733, 1.687], [2.997, 9.108, 5.192], [2.655, 1.162, 10.566], [4.046, 0.205, 7.627], [9.902, 5.466, 5.736], [8.058, 7.173, 7.466]], "B": [[1.854, 4.547, 6.237], [6.097, 2.007, 6.956], [0.626, 7.285, 4.487], [1.107, 2.471, 6.876]], "N": [[2.266, 3.327, 6.978], [8.92, 1.815, 4.856], [0.704, 5.286, 6.604], [0.991, 6.151, 3.587], [3.293, 10.422, 3.766], [9.775, 7.21, 8.142], [9.628, 4.516, 4.206], [4.68, 1.776, 6.833], [7.142, 1.036, 7.069], [5.794, 6.42, 0.588], [1.109, 1.77, 5.637], [5.156, 3.148, 1.318], [7.946, 10.097, 4.722], [8.773, 7.915, 0.188], [1.394, 8.433, 4.672]], "O": [[9.759, 0.17, 6.44], [10.028, 7.156, 5.024], [4.951, 7.113, 8.921], [7.649, 9.328, 2.405], [10.743, 0.254, 3.786], [3.973, 6.244, 3.403], [3.057, 5.453, 8.307], [7.075, 1.289, 2.121], [5.388, 4.339, 9.569], [8.392, 5.267, 6.661], [3.028, 10.434, 6.357], [3.701, 2.581, 9.661], [7.287, 7.453, 5.897], [0.977, 5.945, 9.806], [2.627, 2.094, 1.293], [7.919, 8.832, 8.532], [2.657, 4.184, 2.638], [6.169, 1.718, 9.819], [4.109, 2.39, 3.657], [9.21, 0.913, 9.27], [10.029, 8.902, 2.718], [6.348, 3.468, 7.156], [7.187, 3.516, 3.423], [0.11, 2.483, 7.836], [3.766, 10.706, 0.745], [3.187, 0.085, 9.149], [8.517, 3.404, 8.55], [0.584, 7.421, 1.049], [2.492, 8.077, 10.002], [7.825, 3.586, 0.883], [2.838, 7.709, 7.196], [4.554, 8.313, 5.27], [1.794, 9.557, 1.843], [10.46, 9.433, 9.564], [6.191, 9.546, 10.571], [4.33, 8.54, 1.683], [2.72, 4.88, 5.198], [7.121, 5.801, 8.643], [9.238, 6.637, 2.499], [5.302, 9.924, 8.263], [4.918, 5.769, 6.672], [0.965, 0.893, 10.226], [10.142, 2.993, 10.446], [10.394, 4.644, 1.55], [6.612, 7.231, 3.271], [2.899, 6.148, 0.943], [9.58, 0.094, 0.927], [9.467, 2.473, 2.435]], "Si": [[9.458, 3.421, 1.06], [10.363, 0.116, 10.3], [10.475, 0.999, 5.209], [10.304, 5.437, 2.958], [8.752, 3.151, 3.842], [9.873, 7.795, 1.477], [9.312, 8.299, 9.357], [3.948, 6.649, 7.666], [9.751, 2.456, 8.972], [5.811, 5.937, 9.779], [7.584, 4.398, 7.752], [1.767, 6.872, 0.099], [3.345, 9.88, 2.143], [2.541, 5.406, 3.655], [5.163, 2.863, 10.393], [6.746, 2.86, 1.962], [8.216, 0.515, 5.87], [3.614, 2.929, 2.206]], "Zr": [[7.004, 10.748, 8.99], [4.145, 9.269, 10.021], [8.697, 0.272, 2.757], [6.867, 8.171, 1.084], [3.184, 1.317, 5.034], [8.261, 8.223, 4.152], [5.516, 6.788, 4.896], [4.031, 3.673, 7.802], [1.04, 6.723, 8.019]]}}, "notes_on_the_results": {"known_limit": "Over the 6 cells of amorphous Si₄₆Zr₂₄Al₁₉B₁₁ oxynitride with 24% N, 2 of the 25 B atoms have only two neighbours. The learned potential's fast quench often leaves such atoms, so boron's coordination here, and the properties that depend on it, needn't be a real glass's."}, "run_times": ["melt and quench on the learned potential PET-MAD-S 1.6 (with VASP's single points, to correct its pressure), 6 runs (98 to 103 atoms): 3,512 to 10,738 s each on 4 vCPUs (AMD EPYC, Intel Xeon).", "r²SCAN+rVV10 relaxation in VASP, 6 runs (98 to 103 atoms): 204 to 674 s each on 16 vCPUs (AMD EPYC, Intel Xeon).", "r²SCAN response to a field in VASP, 4 runs (98 to 103 atoms): 1,455 to 2,195 s each on 16 vCPUs (AMD EPYC).", "r²SCAN+rVV10 force constants in VASP, 4 runs (98 to 103 atoms): 312 to 680 s each on 16 vCPUs (AMD EPYC, Intel Xeon).", "r²SCAN+rVV10 elastic constants in VASP, 5 runs (98 to 103 atoms): 569 to 927 s each on 16 vCPUs (AMD EPYC, Intel Xeon).", "HSE06 levels in VASP, 4 runs (98 to 103 atoms): 177 to 308 s each on 16 vCPUs (AMD EPYC).", "r²SCAN optical spectrum in VASP, 4 runs (98 to 103 atoms): 509 to 695 s each on 16 vCPUs (AMD EPYC).", "r²SCAN+rVV10 elastic constants in VASP, with no result: 480 s on 16 vCPUs (Intel Xeon)."]}